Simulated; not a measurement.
{"formula": "Y5Rh2", "space_group": "C2/c", "property": "Bader charges", "method": {"name": "r²SCAN, with Bader's analysis of the density", "program": "our DFT code", "known_error": "In our tests on over 100 crystals, our DFT code's and VASP's mean charges of an element differed by 0.01 e in the median, and by about 0.3 e at most, in perchlorates, where our DFT code's match a calculation with all the electrons."}, "notes": ["Sites are numbered by element in the order of the structure's list, and are given only where an element's atoms differ by 0.05 e or more.", "A Bader charge is not an oxidation state: in a salt it's usually smaller, and in an alloy it also counts how the atoms share the space.", "Our own script averages the atoms' charges, and gives any maximum of the density on a bond between two like atoms of a non-metal or metalloid to those atoms.", "Electrons between the atoms, as in an electride, count as an atom's unless the density has a maximum there."], "caution": "The crystal's structure or ground state is in some doubt; see the notes after the results.", "values": {"mean_charges_e": {"Y": 1.18, "Rh": -2.94}, "charges_of_unlike_sites_e": {"Y1": 1.35, "Y2": 1.25, "Y3": 1.03}, "mean_basin_volumes_Å3": {"Y": 21.5, "Rh": 39.0}}, "structure": {"cell": {"a": 16.158, "b": 6.462, "c": 7.15, "beta": 96.92}, "sites": [["Y", "4e", 0, 0.0724, 0.25], ["Y", "8f", 0.0943, 0.3896, 0.9147], ["Y", "8f", 0.2173, 0.0666, 0.3162], ["Rh", "8f", 0.1109, 0.2114, 0.5737]], "relaxed_in": "r²SCAN", "starting_structure": "a calculated one from the Open Quantum Materials Database"}, "ground_state": {"method": "r²SCAN", "program": "our DFT code", "energy_above_hull_meV_per_atom": 0, "magnetic_order": "ferromagnetic", "kind_of_order_is_decided_in_this_method": false}, "notes_on_the_results": {"notes": ["The remaining notes are on the crystal's structure and ground state.", "DFT often gives a metal weak moments that the real one lacks, so this one's may not be real."]}, "run_times": {"this_property": ["Our DFT code, r²SCAN single point with Bader charges (14 atoms, 240 k-points, spin-polarised): 87 s on 16 vCPUs (AMD EPYC)."]}}